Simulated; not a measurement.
{"formula": "ZnGaF6", "space_group": "R-3", "property": "magnetic ground state among collinear orders", "method": {"name": "r²SCAN", "program": "dft", "known_error": "On insulators without a U in our tests, it told rightly whether a magnet has a net moment or is an antiferromagnet in 124 of 135, missed measured ordered moments by 0.4 μB on average, and gave an order to 9 of 22 that really have none. Its competing phases and elements may have used any of our builds. Put on one zero, their energies agreed within 0.13 meV per atom in nine of ten, but about one magnetic run in fifty ended in another state."}, "notes": ["The moments are spins alone, and a site's is that within a sphere whose radius is about 0.4 of its atom's shortest bond.", "By the formula's charges, its anions' p bands have holes, which r²SCAN tends to spread too far. A real crystal would probably trap those, on single anions or between two, and so have a wider gap."], "caution": "Some of these results are doubtful; see the notes after them.", "values": {"magnetic_order": "ferromagnetic", "kind_of_order_is_decided_in_this_method": false, "net_moment_μB_per_formula_unit": 1.0, "magnetisation_T": 0.13, "site_moments_μB": {"Zn": 0.28, "F": [0.15, 0.07]}, "list_of_orders_from_another_structure_or_filling": [{"order": "parallel spins", "energy_meV_per_magnetic_atom": 0}, {"order": "spins opposed in 1/3 of the Zn–Zn pairs at 4.93 Å and 1/6 at 5.25 Å", "energy_meV_per_magnetic_atom": 12.5}, {"order": "spins opposed in 2/3 of the Zn–Zn pairs at 4.93 Å and 2/3 at 5.25 Å", "energy_meV_per_magnetic_atom": 22}, {"order": "spins opposed in 2/3 of the Zn–Zn pairs at 4.93 Å and 1/3 at 5.25 Å", "energy_meV_per_magnetic_atom": 29}]}, "structure": {"cell": {"a": 4.935, "c": 13.279}, "sites": [["Zn", "3a", 0, 0, 0], ["Ga", "3b", 0, 0, 0.5], ["F", "18f", 0.0046, 0.3711, 0.2486]], "relaxed_in": "r²SCAN", "starting_structure": "a calculated one from the Alexandria database"}, "ground_state": {"method": "r²SCAN", "program": "dft", "energy_above_hull_meV_per_atom": 82}, "notes_on_the_results": {"notes": ["By their coarse meshes of k-points, the list's energies can be several meV off.", "The runs in the list of orders had another structure, spin state or filling of the orbitals than the ground state, so their energies don't measure the coupling of its spins.", "The magnetic order is undecided, since the lowest states are too close to rank with confidence. One of them has opposed spins and no net moment, and the values are for another.", "This is the lowest state found from eight collinear starts. The list's distances and energies, per Zn, are from rougher runs with fewer k-points, on the structure to which parallel spins first relaxed. With the two compared states relaxed and with the full k-points, the best other state lies 1.8 meV per Zn higher. The best other state turns over less often than the simplest orders do, as with two layers up and two down, or unevenly, as with one spin in four. Against parallel spins, the lowest of the simplest lies at +29 meV per Zn in the rougher runs. The list leaves out further states, from +49 up.", "Parallel spins gain 40 meV per Zn on leaving the crystal's symmetry, under which the electrons share a degenerate level's orbitals equally. That comes from filling some of those orbitals rather than others, together with the distortion, and mostly from the filling if the atoms hardly move.", "A distortion to a lower symmetry strains the crystal by up to 2.9% and shifts atoms by up to 0.05 Å, which is averaged out in the structure that is given. Before that averaging, Zn has 6 F (4 at 1.89 and 2 at 2.04 Å)."]}}